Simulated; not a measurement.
{"subject": "SnO₂ with P on 6.25% of the Sn sites (1.7×10²¹ cm⁻³)", "series": ["Dopants on 6.25% of the Sn sites of SnO₂ (1.7×10²¹ cm⁻³)", "P on Sn in SnO₂"], "host": {"name": "SnO₂", "space_group": "P4_2/mnm", "conventional_vectors_ang": {"a": [4.759, 0.0, 0.0], "b": [0.0, 4.759, 0.0], "c": [0.0, 0.0, 3.201]}, "about": "Its lattice was relaxed beforehand in our DFT code, with r²SCAN.", "conduction_edge_at": "Γ", "valence_edge_at": "Γ"}, "cell": {"about": "One neutral dopant in a periodic cell with the undoped lattice, so the dopants form an ordered array, all of them substitutional, with no pairs, clusters or compensating defects. It doesn't show whether so much can be dissolved, or how much of it would be active in a real sample. In particular, one neutral dopant can't form a negative DX centre by taking another's electron.", "formula": "Sn15O32P", "nearest_dopants_apart_ang": 9.3, "vectors_ang": [[4.759, 4.759, 6.402], [-4.759, 4.759, -6.402], [-4.759, -4.759, 6.402]]}, "structure": {"method": "r²SCAN in VASP 6.6.1 (our patched build), on a k-mesh of 3×3×3, through Γ, with our own optimiser. PBEsol first relaxed 6 starts with no symmetry in a cell of 72 atoms: the dopant on its site, with its neighbours moved out or in, with a bond broken in either of two ways, and shaken. r²SCAN then relaxed the lowest few there, each with the symmetry that it nearly had, and the best once more with no symmetry and a bond stretched. The lowest, and up to three others that might be lower at this concentration, were then relaxed in this cell. A form with less symmetry is taken only if it's lower by about 0.03 eV. In r²SCAN, a dopant whose valence differs from the replaced atom's began with a moment, and unless one is given lost it, or was lower without it. A hybrid's own relaxation, which wasn't run, might trap a carrier that this leaves free.", "site": "Sn site, beside 6 O", "point_group": "mmm", "keeps_the_site's_symmetry": true, "dopant's_move_ang": 0.0, "bonds_ang": ["O 1.785", "O 1.785", "O 1.785", "O 1.785", "O 1.799", "O 1.799"], "the_replaced_atom's_bonds_ang": ["O 2.058", "O 2.058", "O 2.067", "O 2.067", "O 2.067", "O 2.067"], "atoms_near_the_dopant_ang": ["P 0.000 0.000 0.000", "O -0.838 0.838 1.334", "O 0.839 -0.839 -1.334", "O 0.839 -0.838 1.334", "O -0.839 0.838 -1.334", "O 1.272 1.272 0.000", "O -1.272 -1.272 0.000", "Sn 0.000 0.000 3.141", "Sn 0.000 0.000 -3.141", "Sn 2.324 2.324 1.591", "Sn -2.324 -2.324 -1.591", "Sn -2.324 -2.324 1.591", "Sn 2.324 2.324 -1.591", "O -3.349 1.486 0.000", "O -1.486 3.349 0.000", "O 1.486 -3.349 0.000", "O 3.349 -1.486 0.000", "Sn -2.370 2.370 1.576", "Sn 2.370 -2.370 -1.577", "Sn 2.371 -2.370 1.576", "Sn -2.370 2.370 -1.577", "O 1.447 1.447 3.214", "O -1.447 -1.447 -3.214", "O 1.447 1.447 -3.214", "O -1.447 -1.447 3.214"]}, "lattice_strain": {"method": "r²SCAN in VASP 6.6.1 (our patched build): the doped cell's stress, less the undoped cell's and corrected for the plane waves' cutoff and the forces left on its atoms, over the host's stiffness. This is the strain that would free the cell, to first order, averaged over the dopant's orientations. It includes the free carriers' own effect. The bands below are at the undoped lattice, and the gap's further change is the undoped host's under this strain, in r²SCAN.", "known_error": "Against measured lattices, for 17 dopants in Si, Ge, diamond, GaAs, GaSb and two oxides, the median error in the strain over the dopants' density was 0.25 Å³, or 9%, with every sign right, which passed our check. In those oxides, Nb's in SrTiO₃ was 1% too large, and Sn's in In₂O₃ 37% too small. It has no layered host.", "mean_linear_strain_percent": -0.477, "by_axis_percent": {"across c": -0.392, "along c": -0.646}, "linear_strain_over_the_dopants'_density_ang3": -2.76, "gap's_further_change_eV": 0.173}, "bands": {"method": "Each method is a self-consistent run in VASP 6.6.1 (our patched build) on the structure above, with a Gaussian smearing of 0.08 eV and no spin–orbit coupling. Our own script unfolds its orbitals by projecting them on the host's Bloch states. A doped cell's band edge is where most of the weight of the host's edge state has gone, so the dopant's own states may lie in the gap beyond it. Where the dopant splits degenerate states, an edge or valley is the mean of those that fold onto one k-point of the cell. Changes are from the same cell with no dopant, and an edge's own shift is against the mean potential at the cores of the host's atoms beyond the dopant's neighbours. A share on an atom is that of the weight within all the atoms' spheres. Carriers count as free where over half of their orbital (or 35%, if that gives a whole number of them) lies on the host's few states nearest the edge, or nearly all on its nearest dozen, and the edge itself holds some. Two filled orbitals that share one such state evenly count as one. The plane waves reach 430 eV, with the PAW files O_GW, P_GW and Sn_d. The undoped host's Fermi surface for that many carriers comes from fine k-meshes of its primitive cell, in the same method, at 0 K, and gives the rigid bands' values. The unfolded band's shift and slope at one pair of k-points then give the values with the dopant, and those with the same carriers in a uniform background in its place. Those points lie away from the array's Bragg planes, on HSE06's surface for the nearest of 0.5, 1, 2 or 3 carriers in the cell. An ordered array also slows an orbital just by mixing in the host's states that it folds nearby, as a random alloy wouldn't. So the slope is divided by that which the same mixture of up to 14 of the nearest would have in the rigid bands. The Fermi level and the edges keep the array's repulsion between those states, except among nearly level ones, whose mean is taken. The optical mass is ne²/ε₀ωp², with ωp unscreened, so a measured plasma edge lies lower by about √ε∞. It has no enhancement by phonons. None of these functionals has the carriers' dynamical screening, which narrows a real doped crystal's gap, and only the hybrid has part of their exchange. The absorption edge is the lowest vertical transition that the carriers don't block, whether or not it's allowed, with no excitons or band tails. The band that holds no carriers is taken to shift as its edge does. The array folds host states near the conduction edge onto each other, and the dopant's self-consistent potential mixes them. The scattering potential is the root-mean-square matrix element between those that first become nearly level, about 1.90 eV from the edge and 0.82 Å⁻¹ apart, times the cell's volume. Where a second band is nearly level at the same wavevector, the mean includes the element with it too, which may be zero by symmetry. In the Born approximation the rate of scattering between them goes as its square. It isn't a mobility, and says nothing of scattering between other states. It's left out where the dopant mixes them strongly with further levels.", "known_error": "The masses missed our check against measured plasma energies: for 10 pairs of host and dopant, HSE06's median error was 32%, and the meta-GGAs' 19 to 34%. In HSE06, Mo in In₂O₃ got no mass, and counts as a miss. P in Ge was within 1%, Sn in In₂O₃ about 10% too light, C in GaAs 45% too heavy, and Nb in SrTiO₃ 65% too light. Two labs' masses for Al in ZnO themselves differ by a factor of 1.8. The rise of the absorption edge, or of the Fermi level over the valence edge, missed our check: for 10 donors in oxides and GaN, HSE06's was always above the measured one, by a median of 0.24 eV, or 82%, and the meta-GGAs' by 0.23 to 0.29 eV. It had the right order in 39 of the 41 pairs of one lab's samples that differ by over 0.05 eV. The gap's narrowing by carriers missed our check: for Si in β-Ga₂O₃ and Zn in GaAs, HSE06 gave only about 12% of that inferred from measurements, and the meta-GGAs about 5%. In our tests on F in ZnO and Al in Si, a cutoff of 620 eV with finer grids moved the meta-GGAs' change of gap, Fermi level and mass by at most 1%. For Al in 54 atoms of Si, a finer k-mesh moved HSE06's by 3%, 1% and under 1%. The array's shape matters. For 147 dopants in two shapes of cell, scaled to one concentration, r²SCAN's change of gap differed by a median of 0.012 eV (28% of it), and for one in ten by over 0.04 eV, or more than its own size. Between two shapes of cell, for 120 donors and acceptors in r²SCAN, the dopant's effect on the Fermi level differed by a median of 0.006 eV (2% of its depth), and for one in ten by over 0.04 eV (9%). Its effect on the mass differed by under 4% of the mass for nine in ten.", "HSE06, a screened hybrid": {"k_mesh": "2×2×2, shifted off Γ", "spin": "It was run without spin.", "outcome": "Each dopant gives 1 free electron to the host's conduction band, or 1.7×10²¹ cm⁻³.", "undoped_gap_eV": 2.827, "gap_change_eV": -0.621, "conduction_edge": {"shift_eV": -0.478, "weight_kept_percent": 95, "on_the_dopant_percent": 3.8}, "valence_edge": {"shift_eV": 0.142, "weight_kept_percent": 87, "on_the_dopant_percent": 0.0, "split_between": [{"shift_eV": -0.385, "weight_percent": 8}, {"shift_eV": 0.142, "weight_percent": 87}]}, "free_electrons": {"with_the_dopant": {"fermi_level_above_the_conduction_edge_eV": 1.706, "fermi_level_above_the_valence_edge_eV": 3.912, "absorption_edge's_rise_eV": 1.318, "optical_mass_in_electron_masses": 0.419, "unscreened_plasma_energy_eV": 2.38}, "undoped_in_a_uniform_background": {"gap_change_eV": -0.156, "fermi_level_above_the_conduction_edge_eV": 1.672, "absorption_edge's_rise_eV": 1.749, "optical_mass_in_electron_masses": 0.418, "unscreened_plasma_energy_eV": 2.38}, "undoped_with_rigid_bands": {"fermi_level_above_the_conduction_edge_eV": 1.62, "absorption_edge's_rise_eV": 1.853, "optical_mass_in_electron_masses": 0.43, "optical_mass_by_axis": {"across c": 0.463, "along c": 0.376}, "unscreened_plasma_energy_eV": 2.35, "states_at_the_fermi_level_per_eV_cm3": 2.1e+21}}, "band_at_the_fermi_surface": {"slope_over_the_undoped_band's": 1.03, "with_only_the_seven_nearest_put_down_to_the_array": 1.02, "with_the_array's_own_slowing": 1.02, "weight_kept_percent": 94, "on_the_dopant_percent": 3.3, "mostly_in_its_shell": "s", "on_the_replaced_atom_when_undoped_percent": 3.3}, "scattering_potential_for_electrons_eV_ang3": 3.0, "notes": ["The dopant's effect on the Fermi level's depth is uncertain, as another method's note shows."]}, "r²SCAN, a meta-GGA": {"k_mesh": "5×5×5, through Γ", "spin": "It was run without spin.", "outcome": "Each dopant gives 1 free electron to the host's conduction band, or 1.7×10²¹ cm⁻³.", "undoped_gap_eV": 1.787, "gap_change_eV": -0.481, "conduction_edge": {"shift_eV": -0.339, "weight_kept_percent": 95, "on_the_dopant_percent": 4.0}, "valence_edge": {"shift_eV": 0.142, "weight_kept_percent": 86, "on_the_dopant_percent": 0.0, "split_between": [{"shift_eV": -0.365, "weight_percent": 8}, {"shift_eV": 0.142, "weight_percent": 86}]}, "free_electrons": {"with_the_dopant": {"fermi_level_above_the_conduction_edge_eV": 1.62, "fermi_level_above_the_valence_edge_eV": 2.927, "absorption_edge's_rise_eV": 1.376, "optical_mass_in_electron_masses": 0.454, "unscreened_plasma_energy_eV": 2.29}, "undoped_in_a_uniform_background": {"gap_change_eV": -0.012, "fermi_level_above_the_conduction_edge_eV": 1.587, "absorption_edge's_rise_eV": 1.812, "optical_mass_in_electron_masses": 0.453, "unscreened_plasma_energy_eV": 2.29}, "undoped_with_rigid_bands": {"fermi_level_above_the_conduction_edge_eV": 1.58, "absorption_edge's_rise_eV": 1.816, "optical_mass_in_electron_masses": 0.454, "optical_mass_by_axis": {"across c": 0.488, "along c": 0.398}, "unscreened_plasma_energy_eV": 2.29, "states_at_the_fermi_level_per_eV_cm3": 2.3e+21}, "rigid_bands'_change_with_spin_orbit_coupling": {"fermi_level's_depth_eV": -0.001, "optical_mass_percent": 0}}, "band_at_the_fermi_surface": {"slope_over_the_undoped_band's": 1.0, "with_only_the_seven_nearest_put_down_to_the_array": 0.99, "with_the_array's_own_slowing": 0.99, "weight_kept_percent": 93, "on_the_dopant_percent": 3.5, "mostly_in_its_shell": "s", "on_the_replaced_atom_when_undoped_percent": 3.2}, "scattering_potential_for_electrons_eV_ang3": 8.0, "notes": ["The dopant's effect on the Fermi level's depth is uncertain, as another method's note shows."]}, "TASK, a meta-GGA made for band gaps": {"k_mesh": "5×5×5, through Γ", "spin": "It was run without spin.", "outcome": "Each dopant gives 1 free electron to the host's conduction band, or 1.7×10²¹ cm⁻³.", "undoped_gap_eV": 2.658, "gap_change_eV": -0.535, "conduction_edge": {"shift_eV": -0.377, "weight_kept_percent": 95, "on_the_dopant_percent": 4.1}, "valence_edge": {"shift_eV": 0.158, "weight_kept_percent": 85, "on_the_dopant_percent": 0.0, "split_between": [{"shift_eV": -0.358, "weight_percent": 9}, {"shift_eV": 0.158, "weight_percent": 85}]}, "free_electrons": {"with_the_dopant": {"fermi_level_above_the_conduction_edge_eV": 1.537, "fermi_level_above_the_valence_edge_eV": 3.66, "absorption_edge's_rise_eV": 1.243, "optical_mass_in_electron_masses": 0.456, "unscreened_plasma_energy_eV": 2.28}, "undoped_in_a_uniform_background": {"gap_change_eV": -0.03, "fermi_level_above_the_conduction_edge_eV": 1.505, "absorption_edge's_rise_eV": 1.716, "optical_mass_in_electron_masses": 0.456, "unscreened_plasma_energy_eV": 2.28}, "undoped_with_rigid_bands": {"fermi_level_above_the_conduction_edge_eV": 1.494, "absorption_edge's_rise_eV": 1.735, "optical_mass_in_electron_masses": 0.458, "optical_mass_by_axis": {"across c": 0.49, "along c": 0.406}, "unscreened_plasma_energy_eV": 2.28, "states_at_the_fermi_level_per_eV_cm3": 2.3e+21}}, "band_at_the_fermi_surface": {"slope_over_the_undoped_band's": 1.01, "with_only_the_seven_nearest_put_down_to_the_array": 1.0, "with_the_array's_own_slowing": 1.0, "weight_kept_percent": 94, "on_the_dopant_percent": 3.5, "mostly_in_its_shell": "s", "on_the_replaced_atom_when_undoped_percent": 3.3}, "scattering_potential_for_electrons_eV_ang3": 3.0, "notes": ["The dopant's effect on the Fermi level's depth is uncertain. Against the uniform background it's +0.03 eV by the sampled k-points, but -0.00 eV by the two cells' own k-meshes, of a depth of 1.54 eV."]}, "LAK, a meta-GGA made for gaps and bonding": {"k_mesh": "5×5×5, through Γ", "spin": "It was run without spin.", "outcome": "Each dopant gives 1 free electron to the host's conduction band, or 1.7×10²¹ cm⁻³.", "undoped_gap_eV": 2.191, "gap_change_eV": -0.511, "conduction_edge": {"shift_eV": -0.364, "weight_kept_percent": 94, "on_the_dopant_percent": 4.1}, "valence_edge": {"shift_eV": 0.147, "weight_kept_percent": 86, "on_the_dopant_percent": 0.0, "split_between": [{"shift_eV": -0.352, "weight_percent": 8}, {"shift_eV": 0.147, "weight_percent": 86}]}, "free_electrons": {"with_the_dopant": {"fermi_level_above_the_conduction_edge_eV": 1.577, "fermi_level_above_the_valence_edge_eV": 3.256, "absorption_edge's_rise_eV": 1.302, "optical_mass_in_electron_masses": 0.453, "unscreened_plasma_energy_eV": 2.29}, "undoped_in_a_uniform_background": {"gap_change_eV": -0.004, "fermi_level_above_the_conduction_edge_eV": 1.542, "absorption_edge's_rise_eV": 1.775, "optical_mass_in_electron_masses": 0.453, "unscreened_plasma_energy_eV": 2.29}, "undoped_with_rigid_bands": {"fermi_level_above_the_conduction_edge_eV": 1.537, "absorption_edge's_rise_eV": 1.774, "optical_mass_in_electron_masses": 0.454, "optical_mass_by_axis": {"across c": 0.489, "along c": 0.397}, "unscreened_plasma_energy_eV": 2.29, "states_at_the_fermi_level_per_eV_cm3": 2.3e+21}}, "band_at_the_fermi_surface": {"slope_over_the_undoped_band's": 1.0, "with_only_the_seven_nearest_put_down_to_the_array": 1.0, "with_the_array's_own_slowing": 1.0, "weight_kept_percent": 93, "on_the_dopant_percent": 3.7, "mostly_in_its_shell": "s", "on_the_replaced_atom_when_undoped_percent": 3.4}, "scattering_potential_for_electrons_eV_ang3": 14.0, "notes": ["The dopant's effect on the Fermi level's depth is uncertain. Against the uniform background it's +0.04 eV by the sampled k-points, but +0.00 eV by the two cells' own k-meshes, of a depth of 1.58 eV."]}, "agreement": "The methods agree on the number of free carriers. At the undoped lattice the gap narrows in HSE06, r²SCAN, TASK and LAK. Against the rigid bands', the optical mass changes by no more than 8% in HSE06, r²SCAN, TASK and LAK."}, "run_times": ["PBEsol relaxation of a doped cell in VASP, 6 runs (72 atoms): 421 to 693 s each on 8 vCPUs (AMD EPYC, Intel Xeon).", "r²SCAN relaxation of a doped cell in VASP, 2 runs (72 atoms): 847 to 2,335 s each on 32 vCPUs (AMD EPYC).", "r²SCAN relaxation of a doped cell in VASP (48 atoms): 939 s on 16 vCPUs (Intel Xeon).", "r²SCAN bands of the doped cell in VASP (48 atoms): 397 s on 32 vCPUs (AMD EPYC).", "r²SCAN stress of the doped cell in VASP (48 atoms): 733 s on 32 vCPUs (AMD EPYC).", "r²SCAN stress of the undoped cell in VASP (48 atoms): 475 s on 32 vCPUs (AMD EPYC).", "r²SCAN bands of the undoped cell in VASP (48 atoms): 468 s on 32 vCPUs (AMD EPYC).", "r²SCAN bands of the undoped cell with carriers in a uniform background in VASP (48 atoms): 519 s on 32 vCPUs (AMD EPYC).", "TASK bands of the doped cell in VASP (48 atoms): 751 s on 32 vCPUs (AMD EPYC).", "TASK bands of the undoped cell in VASP (48 atoms): 448 s on 32 vCPUs (AMD EPYC).", "TASK bands of the undoped cell with carriers in a uniform background in VASP (48 atoms): 723 s on 32 vCPUs (AMD EPYC).", "LAK bands of the doped cell in VASP (48 atoms): 617 s on 32 vCPUs (AMD EPYC).", "LAK bands of the undoped cell in VASP (48 atoms): 436 s on 32 vCPUs (AMD EPYC).", "LAK bands of the undoped cell with carriers in a uniform background in VASP (48 atoms): 501 s on 32 vCPUs (AMD EPYC).", "HSE06 bands of the doped cell in VASP (48 atoms): 2,129 s on 32 vCPUs (Intel Xeon).", "HSE06 bands of the undoped cell in VASP (48 atoms): 1,456 s on 32 vCPUs (Intel Xeon).", "HSE06 bands of the undoped cell with carriers in a uniform background in VASP (48 atoms): 2,995 s on 32 vCPUs (AMD EPYC)."]}